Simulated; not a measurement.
{"material": "amorphous SiO₂/largely crystalline HfO₂ with an oxide layer of Al", "family": "dipole layers between amorphous silica and largely crystalline hafnia", "design": {"dopant": "Al", "codopant": null, "share": 50}, "added_cations_1e14_per_cm2": {"Al": 7.26}, "method": "Learned potentials made this structure. NEP89 quenched the two films, and PET-MAD relaxed them, and then, with every mass set to 25 u, melted the middle of the stack at 5000 K, held it at 3200 K for 4.5 ps, cooled it to 1400 K in 9 ps and then to 100 K, and relaxed it. r²SCAN at 500 eV (PAW, Γ point, dipole correction) then relaxed it for up to 12 steps, towards 0.12 eV/Å. Atoms tagged 0 stayed where the potentials put them, and those tagged 2 moved as one body. The undoped stacks' and crystalline oxides' values were calculated beforehand in the DFT code, with the same PAW files. A threshold shift is the vacuum step of a blank, which is the same stack with a layer of HfO₂, less this stack's.", "check_against_measurements": "This method missed its check: for six elements, differences between mean shifts were 0.32 V off, where 0.25 was allowed and predicting no change gives 0.44. That supports a large change's direction, and not its size. The other quantities are unchecked. Measured with Al alone, in other stacks: +40 mV for each 10¹⁴/cm² (Suarez-Segovia et al., IEEE Electron Device Letters), and +0.12 V for 0.56 nm of its oxide (Zheng et al., IEEE Transactions on Electron Devices, 2022).", "limits": "There is no silicon channel, gate metal or fixed charge, and the layer was put at the interface by hand. The potentials have no explicit long-range electrostatics. PET-MAD's energies favour large dipoles more than r²SCAN's do, so it probably exaggerates differences between layers. The slab's free faces can set its gap. The melt's height is fixed by an assumed volume for each oxide, which the added thickness mostly repeats.", "note": "This is one small glass. Its step scatters from glass to glass by 0.6 to 1.2 V, depending on the layer, so only the mean of many is a prediction. A state's shares are as the DFT code divides it among the atoms, and another division would give other shares.", "zero_of_the_shifts": "The blank only adds HfO₂ to HfO₂, which should shift nothing, yet its vacuum step lies 0.26 ± 0.05 V from that of the stack with no layer, for an unknown cause. So the zero of these shifts is unsure by about that much, and those from the blank were mostly more negative than the measured ones.", "threshold_shift_of_all_cells_V": {"mean": 0.183, "standard_error": 0.08, "cells": 128, "mean_from_the_stack_with_no_layer": 0.448}, "r2SCAN": {"vacuum_step_hafnia_less_silica_eV": -1.173, "slab_gap_eV": 4.523, "highest_filled_state_shares": {"O": 0.95, "Si": 0.0, "Hf": 0.03, "Al": 0.02}, "lowest_empty_state_shares": {"O": 0.4, "Si": 0.0, "Hf": 0.6, "Al": 0.0}, "threshold_shift_V": -0.487, "largest_force_left_eV_per_angstrom": 0.166, "dopants": {"Al": {"effective_coordination_number": 3.8, "oxygen_bond_angstrom": 1.753, "share_of_its_oxygens_on_Si": 0.17, "share_of_its_oxygens_on_Hf": 0.75}}, "Si_O_Si_bridges": 45, "oxygens_on_one_Si": 7, "O_O_bonds": 0}, "structure_from_the_learned_potentials": {"cell_angstrom": [10.5, 10.5, 29.0], "elements": "O O O O O O Si O O O O Si O Si O O O O O O Si Si O O O Si O O Si Si O O Si O O O Si Si O O O Si O Si O Si O O O O O Si Si Si O O Si Si O Si O Si O Si O O O Si O O O Si O Hf Hf O O Hf O Hf Hf O O Hf O O Hf O O O O O Hf Hf Hf O O O O O O Hf O Hf O O O Hf O Hf O Hf Hf Hf O O Hf O O O O O O Hf O O O O O O O O Hf O O O Hf Hf O O Hf Hf O O Al O O Al Al O Al O O O Al O O O O Al Al Al O O", "tags": "01110010100100101010101110010100001011001011010001100111001001001101110112221122112222222111111122212222122211122111112121111222112112212122211111111111111111111111", "positions_angstrom": [[5.513, 0.102, 5.782], [9.726, 0.641, 10.116], [10.05, 6.143, 12.446], [6.194, 7.019, 10.505], [1.048, 9.253, 6.545], [4.401, 6.578, 8.67], [4.328, 3.473, 9.885], [0.268, 1.223, 5.741], [5.797, 0.88, 12.728], [9.171, 1.807, 7.727], [7.974, 6.078, 5.613], [4.552, 1.836, 12.45], [6.774, 4.021, 6.591], [9.333, 6.546, 8.354], [5.014, 3.322, 13.164], [2.059, 8.61, 8.859], [9.874, 8.728, 11.31], [5.366, 3.629, 8.672], [9.334, 6.575, 9.967], [2.837, 3.448, 9.232], [5.1, 7.695, 9.558], [8.251, 4.642, 6.391], [4.554, 4.703, 10.932], [7.962, 7.228, 12.283], [8.872, 8.239, 16.139], [6.03, 10.327, 8.796], [4.247, 4.987, 6.628], [6.442, 0.038, 10.333], [10.263, 1.562, 8.879], [2.49, 8.762, 10.413], [8.074, 7.434, 7.8], [4.642, 2.486, 6.374], [9.298, 1.867, 6.107], [9.106, 3.44, 5.669], [0.388, 0.4, 12.484], [2.879, 0.58, 6.281], [6.643, 10.282, 11.93], [9.716, 5.405, 13.992], [4.71, 0.629, 8.255], [7.489, 8.835, 5.686], [5.698, 7.064, 15.678], [4.408, 0.924, 6.665], [1.891, 7.721, 11.513], [1.843, 0.907, 11.926], [7.22, 0.104, 7.742], [4.667, 4.854, 12.534], [5.75, 8.758, 8.559], [9.016, 5.047, 7.78], [2.831, 7.26, 6.725], [1.63, 2.378, 11.343], [2.232, 10.293, 10.826], [1.318, 0.357, 6.661], [1.547, 7.996, 7.452], [1.503, 3.5, 10.194], [8.387, 5.784, 14.73], [1.427, 4.92, 10.939], [7.268, 7.373, 6.366], [4.265, 6.544, 7.048], [6.059, 8.842, 12.431], [5.257, 3.793, 7.06], [1.049, 0.831, 8.198], [6.39, 7.292, 12.082], [5.643, 7.14, 6.406], [7.098, 10.354, 6.13], [4.512, 2.174, 10.856], [4.076, 8.487, 10.511], [0.276, 7.023, 7.734], [9.68, 10.336, 11.532], [5.695, 6.057, 12.876], [0.198, 3.057, 9.363], [8.124, 0.929, 5.469], [9.298, 7.22, 11.43], [2.119, 2.16, 19.605], [0.468, 1.974, 23.101], [0.469, 7.229, 23.099], [5.721, 3.127, 23.522], [2.164, 10.14, 19.749], [5.779, 3.832, 18.152], [9.222, 8.379, 23.524], [9.22, 9.814, 21.995], [0.341, 1.063, 19.489], [9.137, 2.105, 20.006], [2.214, 8.377, 23.525], [7.468, 7.23, 23.104], [7.468, 0.725, 21.514], [3.968, 0.725, 21.512], [2.219, 4.563, 22.002], [5.719, 8.378, 23.531], [9.219, 5.936, 23.472], [7.315, 5.452, 17.718], [5.718, 10.152, 19.801], [7.156, 8.04, 18.07], [2.363, 9.135, 17.972], [1.662, 6.071, 12.502], [7.438, 1.092, 19.4], [2.155, 7.492, 19.554], [7.472, 3.451, 21.707], [3.969, 5.976, 21.517], [0.472, 5.968, 21.519], [9.278, 10.066, 19.876], [0.47, 3.442, 21.71], [3.968, 7.227, 23.103], [5.716, 0.687, 23.469], [2.218, 9.812, 21.994], [3.98, 2.845, 18.031], [0.469, 8.692, 21.701], [2.221, 5.935, 23.473], [5.72, 4.568, 21.998], [9.344, 7.395, 19.16], [3.97, 1.246, 19.446], [5.712, 7.403, 19.958], [5.718, 9.815, 22.0], [9.222, 4.565, 22.001], [7.491, 6.42, 19.464], [5.738, 2.206, 19.595], [0.931, 7.765, 17.334], [0.582, 6.325, 19.238], [5.834, 4.884, 19.871], [2.217, 3.124, 23.53], [10.03, 1.283, 15.221], [3.969, 3.45, 21.713], [2.025, 2.161, 16.481], [2.214, 4.892, 19.778], [3.928, 6.473, 19.49], [7.618, 2.869, 18.093], [9.218, 0.684, 23.468], [3.97, 8.698, 21.714], [0.468, 0.718, 21.516], [7.739, 0.052, 17.78], [9.237, 4.901, 19.754], [7.468, 5.977, 21.52], [0.289, 10.469, 17.727], [9.086, 9.113, 17.889], [9.219, 3.126, 23.527], [5.717, 5.936, 23.472], [8.227, 0.016, 12.235], [7.469, 1.981, 23.097], [2.048, 3.539, 18.081], [7.468, 8.699, 21.713], [2.217, 0.682, 23.466], [3.968, 1.977, 23.098], [7.503, 6.822, 16.208], [3.9, 0.203, 17.766], [9.89, 3.83, 13.788], [0.824, 0.837, 16.212], [2.948, 6.37, 15.682], [0.928, 5.236, 17.486], [9.12, 3.413, 18.814], [3.439, 1.037, 16.249], [0.126, 2.778, 18.161], [5.683, 8.738, 18.758], [0.622, 6.062, 14.561], [4.261, 5.424, 17.855], [2.202, 10.183, 16.026], [4.513, 5.867, 16.127], [3.14, 1.149, 12.898], [3.264, 5.218, 13.179], [7.409, 2.617, 14.632], [4.697, 1.585, 15.251], [5.764, 2.884, 14.948], [1.343, 6.437, 16.204], [9.07, 2.488, 14.564], [4.132, 8.163, 18.144], [5.412, 4.268, 15.959]]}, "structure_after_r2SCAN": {"cell_angstrom": [10.5, 10.5, 29.0], "elements": "O O O O O O Si O O O O Si O Si O O O O O O Si Si O O O Si O O Si Si O O Si O O O Si Si O O O Si O Si O Si O O O O O Si Si Si O O Si Si O Si O Si O Si O O O Si O O O Si O Hf Hf O O Hf O Hf Hf O O Hf O O Hf O O O O O Hf Hf Hf O O O O O O Hf O Hf O O O Hf O Hf O Hf Hf Hf O O Hf O O O O O O Hf O O O O O O O O Hf O O O Hf Hf O O Hf Hf O O Al O O Al Al O Al O O O Al O O O O Al Al Al O O", "tags": "01110010100100101010101110010100001011001011010001100111001001001101110112221122112222222111111122212222122211122111112121111222112112212122211111111111111111111111", "positions_angstrom": [[5.513, 0.102, 5.782], [9.749, 0.659, 10.114], [10.113, 6.236, 12.414], [6.287, 7.102, 10.478], [1.048, 9.253, 6.545], [4.401, 6.578, 8.67], [4.328, 3.522, 9.921], [0.268, 1.223, 5.741], [5.918, 1.046, 12.698], [9.171, 1.807, 7.727], [7.974, 6.078, 5.613], [4.638, 2.023, 12.747], [6.774, 4.021, 6.591], [9.333, 6.546, 8.354], [5.399, 3.668, 12.957], [2.059, 8.61, 8.859], [9.867, 8.768, 11.264], [5.366, 3.629, 8.672], [9.323, 6.586, 9.964], [2.837, 3.448, 9.232], [5.125, 7.684, 9.551], [8.251, 4.642, 6.391], [4.554, 4.906, 10.783], [7.978, 7.255, 12.298], [9.245, 8.922, 15.86], [6.03, 10.327, 8.796], [4.247, 4.987, 6.628], [6.485, 0.132, 10.296], [10.263, 1.562, 8.879], [2.546, 8.829, 10.387], [8.074, 7.434, 7.8], [4.642, 2.486, 6.374], [9.298, 1.867, 6.107], [9.106, 3.44, 5.669], [0.499, 0.366, 12.451], [2.879, 0.58, 6.281], [6.713, 10.441, 11.893], [9.931, 5.738, 14.042], [4.71, 0.629, 8.255], [7.489, 8.835, 5.686], [6.025, 7.685, 15.365], [4.408, 0.924, 6.665], [1.908, 7.804, 11.471], [1.94, 0.962, 11.915], [7.22, 0.104, 7.742], [4.694, 5.038, 12.377], [5.75, 8.758, 8.559], [9.016, 5.047, 7.78], [2.831, 7.26, 6.725], [1.599, 2.417, 11.348], [2.369, 10.373, 10.793], [1.318, 0.357, 6.661], [1.547, 7.996, 7.452], [1.497, 3.513, 10.173], [8.647, 6.206, 14.79], [1.395, 4.968, 10.85], [7.268, 7.373, 6.366], [4.265, 6.544, 7.048], [6.131, 9.001, 12.375], [5.257, 3.793, 7.06], [1.049, 0.831, 8.198], [6.418, 7.456, 12.05], [5.643, 7.14, 6.406], [7.098, 10.354, 6.13], [4.464, 2.369, 11.06], [4.113, 8.474, 10.511], [0.276, 7.023, 7.734], [9.744, 10.372, 11.536], [5.544, 6.341, 12.829], [0.196, 3.061, 9.337], [8.124, 0.929, 5.469], [9.302, 7.269, 11.411], [2.533, 2.843, 19.32], [0.874, 2.703, 22.822], [0.874, 7.958, 22.82], [6.127, 3.856, 23.244], [2.621, 10.836, 19.481], [6.172, 4.526, 17.894], [9.628, 9.107, 23.245], [9.625, 10.543, 21.717], [0.744, 1.754, 19.226], [9.555, 2.833, 19.75], [2.619, 9.105, 23.247], [7.874, 7.959, 22.826], [7.874, 1.453, 21.236], [4.373, 1.453, 21.234], [2.624, 5.292, 21.724], [6.124, 9.107, 23.253], [9.624, 6.665, 23.194], [7.612, 6.194, 17.488], [6.106, 10.871, 19.509], [7.538, 8.792, 17.812], [2.753, 9.756, 17.737], [1.729, 6.127, 12.389], [7.86, 1.822, 19.132], [2.561, 8.174, 19.294], [7.878, 4.18, 21.429], [4.374, 6.705, 21.239], [0.877, 6.696, 21.241], [9.642, 10.798, 19.592], [0.876, 4.17, 21.432], [4.374, 7.956, 22.825], [6.121, 1.415, 23.191], [2.623, 10.54, 21.715], [4.382, 3.486, 17.701], [0.874, 9.42, 21.422], [2.627, 6.663, 23.195], [6.126, 5.296, 21.72], [9.744, 8.113, 18.862], [4.38, 1.91, 19.136], [6.11, 8.122, 19.699], [6.124, 10.544, 21.721], [9.628, 5.294, 21.723], [7.892, 7.162, 19.211], [6.134, 2.917, 19.305], [1.384, 8.349, 17.055], [0.983, 7.007, 18.955], [6.168, 5.604, 19.597], [2.622, 3.852, 23.252], [10.283, 1.558, 15.098], [4.374, 4.178, 21.434], [2.371, 2.686, 16.212], [2.622, 5.572, 19.482], [4.345, 7.133, 19.206], [8.041, 3.612, 17.832], [9.623, 1.413, 23.189], [4.375, 9.427, 21.436], [0.874, 1.446, 21.237], [8.155, 0.814, 17.487], [9.654, 5.62, 19.461], [7.873, 6.706, 21.241], [0.749, 11.052, 17.531], [9.453, 9.836, 17.588], [9.624, 3.855, 23.249], [6.122, 6.665, 23.193], [8.298, 0.108, 12.223], [7.874, 2.709, 22.818], [2.454, 4.179, 17.795], [7.873, 9.427, 21.434], [2.623, 1.41, 23.188], [4.373, 2.705, 22.82], [7.812, 7.56, 15.991], [4.324, 0.856, 17.424], [10.145, 4.164, 13.988], [1.2, 1.335, 15.967], [3.288, 6.852, 15.293], [1.309, 5.851, 17.236], [9.552, 4.122, 18.547], [3.733, 1.553, 15.904], [0.522, 3.422, 17.878], [6.05, 9.442, 18.503], [0.85, 6.471, 14.43], [4.64, 6.091, 17.54], [2.566, 10.692, 15.752], [4.868, 6.448, 15.785], [3.168, 1.249, 12.951], [3.251, 5.113, 13.05], [7.631, 2.902, 14.62], [4.771, 2.157, 14.621], [6.04, 3.45, 14.661], [1.727, 7.007, 15.929], [9.285, 2.805, 14.626], [4.537, 8.816, 17.867], [5.729, 4.819, 15.677]]}, "run_times": ["melt and quench of 2 cells with the learned potential PET-MAD, 64 runs (164 atoms): 2,243 to 5,578 s each on 4 vCPUs (AMD EPYC, Intel Xeon).", "r²SCAN relaxation, 128 runs (164 atoms): 92 to 671 s each on 16 vCPUs (AMD EPYC, Intel Xeon).", "HSE06 single point, 4 runs (164 atoms): 344 to 856 s each on 16 vCPUs (AMD EPYC, Intel Xeon)."]}